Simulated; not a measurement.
{"formula": "Ba2Ir3", "space_group": "Cmce", "property": "plasma frequency and Fermi velocity", "method": {"name": "r²SCAN", "program": "The DFT code and BoltzTraP2 26.3.1", "known_error": "In our tests on 28 metals, its plasma frequencies missed the measured ones by 13% in the median and were mostly too high, most of all in the magnets Fe and FeSn, at 1.7 and 2.6 times the measured."}, "notes": ["BoltzTraP2 interpolated the bands from 2574 irreducible k-points. The sums over the Fermi surface are at 300 K, without spin–orbit coupling. The plasma frequency is Drude's, unscreened. All electrons are taken to have one mean free path λ, which isn't calculated. Correlations that make electrons heavier are left out."], "caution": "The crystal's structure or ground state is in some doubt; see the notes after the results.", "structure": {"cell": {"a": 5.182, "b": 11.478, "c": 8.369}, "sites": [["Ba", "8f", 0, 0.156, 0.4086], ["Ir", "4a", 0, 0, 0], ["Ir", "8e", 0.25, 0.4227, 0.25]], "relaxed_in": "r²SCAN", "starting_structure": "a calculated one from the Alexandria database"}, "values": {"plasma_frequency_eV": 3.66, "rms_fermi_velocity_1e5_m_per_s": 4.98, "resistivity_times_mean_free_path_1e-16_ohm_m2": 20.0, "lowest_plasma_frequency_eV": 0.57, "highest_plasma_frequency_eV": 4.98, "resistivity_times_mean_free_path_along_best_axis_1e-16_ohm_m2": 11.0, "resistivity_times_mean_free_path_along_worst_axis_1e-16_ohm_m2": 579}, "ground_state": {"method": "r²SCAN", "program": "dft", "energy_above_hull_meV_per_atom": 93, "magnetic_order": "none"}, "notes_on_the_results": {"notes": ["The plasma frequency is 4.98 eV along a, 3.88 along c and 0.57 along b, with a root mean square of 3.66. On their own k-mesh, these sums have 0.52 states per eV and atom at the Fermi level.", "The resistivity times λ is 11.0 × 10⁻¹⁶ Ω m² along a, 17.5 along c and 579 along b, with a harmonic mean of 20.0.", "The remaining notes are on the crystal's structure and ground state.", "Learned potentials relaxed some other structures of this formula and put them higher, and DFT didn't calculate them, so one may still be lower."]}, "run_times": {"this_property": ["r²SCAN single point with band energies, 11 runs (10 atoms, 192 k-points): from 10 s (bands at 66 k-points) to 33 s (bands at 858 k-points) on 16 vCPUs (AMD EPYC), summing to 4.1 min.", "BoltzTraP2, band interpolation and Boltzmann transport, 5 runs (10 atoms, 8 bands): from 5 s (66 irreducible k-points) to 58 s (2,574 irreducible k-points) on 4 vCPUs (AMD EPYC), summing to 86 s.", "Together these used 71 vCPU-minutes."]}}